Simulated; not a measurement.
{"formula": "RbH2PO2", "space_group": "Pnma", "property": "surface energy and band edges", "of": {"face": "(1 0 0)", "termination": "H, with RbPO2 at 1.07 Å beneath it as cut"}, "method": {"name": "r²SCAN on a slab, with HSE06 for the band edges that are marked so", "program": "dft", "known_error": "In our tests on ten faces, ionisation energies were on average 0.4 eV off in HSE06 and 0.8 in r²SCAN, and up to 1.1 and 1.7 too low (MgO), and seven faces' affinities 0.3 and 0.4 eV off on average, and up to 0.9 and 1.2; the surface energy is untested."}, "notes": ["The cut isn't flat, but goes round some atoms.", "The cut breaks 8.2 Rb–H (3.14 to 3.24 Å) and 8.2 Rb–O (2.92 Å) bonds per nm², besides 8.2 Rb–H (3.40 Å) contacts, for the two new faces together.", "The slab is bare and stoichiometric. A learned potential (PET-OMat) chose its cut and starting positions, from which r²SCAN relaxed it, with its middle held. A reconstruction may have been missed.", "The remaining notes are on the crystal's structure and ground state.", "The gap in r²SCAN is typically 20 to 30% too narrow, by our tests."], "values": {"surface_energy_J_per_m2": 0.2, "ionisation_energy_eV": 6.14, "electron_affinity_eV": 0.36, "ionisation_energy_hse06_eV": 6.84, "electron_affinity_hse06_eV": 0.05, "tensile_surface_stress_averaged_over_directions_N_per_m": -0.1, "outer_atoms_move_out_from_slab_middle_A": {"H": -0.05}}, "structure": {"cell": {"a": 7.887, "b": 6.444, "c": 7.528}, "sites": [["Rb", "4c", 0.1293, 0.25, 0.1394], ["H", "4c", -0.0177, 0.25, 0.5547], ["H", "4c", 0.2613, 0.25, 0.5509], ["P", "4c", 0.1232, 0.25, 0.6725], ["O", "8d", 0.1251, 0.0492, 0.7746]], "relaxed_in": "r²SCAN", "starting_structure": "a measured one from the Crystallography Open Database", "slab": {"atoms": 72, "thickness_A": 23.7, "surface_cell": {"a": 6.44, "b": 7.53, "gamma": 90.0}}}, "ground_state": {"method": "r²SCAN", "program": "dft", "energy_above_hull_meV_per_atom": 37, "magnetic_order": "none"}, "notes_on_the_results": {"notes": ["Another cut of this face gives 0.21 J/m²."]}, "run_times": {"this_property": ["The learned potential PET-OMat, first guess at the structure, which DFT may not use (24 atoms): 10 s on 4 vCPUs (AMD EPYC).", "The learned potential PET-OMat, screening and relaxations of candidate slabs, 3 runs (at most 128 atoms): from 3.3 min (1 face) to 13 min (13 faces) on 16 vCPUs (AMD EPYC), summing to 20 min.", "r²SCAN relaxation in a fixed cell, 8 runs (cell with vacuum): from 13 s (48 atoms, 9 k-points, 7 steps) to 69 s (144 atoms, 6 k-points, 4 steps) on 16 vCPUs (AMD EPYC), summing to 4.4 min.", "r²SCAN single point, 9 runs (cell with vacuum): from 12 s (48 atoms, 12 k-points) to 62 s (96 atoms, 6 k-points) on 16 vCPUs (AMD EPYC), summing to 3.9 min.", "r²SCAN single point, 6 runs: from 8 s (24 atoms, 48 k-points) to 43 s (48 atoms, 4 k-points, cell with vacuum) on 4 vCPUs (AMD EPYC), summing to 2.5 min.", "r²SCAN single point with band energies, 4 runs (cell with vacuum): from 23 s (72 atoms, 12 k-points, bands at 16 k-points) to 2.1 min (144 atoms, 6 k-points, bands at 14 k-points) on 16 vCPUs (AMD EPYC), summing to 4.3 min.", "r²SCAN single point with band energies, 2 runs (24 atoms, bands at 1 k-point): 10 s (3×3×3 k-mesh) and 13 s (24 k-points) on 4 vCPUs (AMD EPYC).", "HSE06 single point with band energies (24 atoms, 3×3×3 k-mesh, bands at 5 k-points): 18 s on 16 vCPUs (AMD EPYC).", "HSE06 single point, 4 runs (cell with vacuum): from 25 s (48 atoms, 4 k-points) to 71 s (96 atoms, 2 k-points) on 16 vCPUs (AMD EPYC), summing to 2.5 min.", "Together these used 9.6 vCPU-hours.", "These runs were for 4 cuts of its faces together."]}}